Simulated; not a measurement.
{"formula": "C12H8Br2N4Ni", "space_group": "Fdd2", "property": "spontaneous polarisation and its reversal", "method": {"name": "r²SCAN+rVV10, by the Berry phase along a path from a relaxed non-polar structure, at 0 K", "program": "The DFT code, with our own scripts for that structure, the path, the branch and the barrier", "known_error": "In our tests on 22 ferroelectric phases, the polarisation at 0 K was typically 28% from the one measured at finite temperature and usually too high, by half or more in all five with barriers under 5 meV per atom. At worst it was 6.6 times the measured one in SrBi₂Ta₂O₉ and 3.5 times in Sn₂P₂S₆, or 1.9 and 2.3 times other published values, which we took up only after seeing those misses. No measurement tests the barrier or the field."}, "notes": ["The reference was relaxed with its symmetry held, and is given with its own axes, origin and order of sites.", "The reference is the top of the path. Another route could be easier.", "References were sought only in the crystal's primitive cell. An antipolar order that needs a larger cell wasn't tried, and could lie far lower, even below the crystal.", "The remaining notes are on the crystal's structure and ground state.", "Without a U, the gap in r²SCAN+rVV10 of a compound with moments on an open d shell can be several times too narrow.", "r²SCAN+rVV10 can choose the wrong magnetic order, or give one to a crystal that really has none."], "caution": "Some of these results are doubtful; see the notes after them.", "values": {"spontaneous_polarisation_μC_per_cm2": 0, "switching_barrier_upper_bound_meV_per_atom": 0.4, "polar_well_depth_upper_bound_meV_per_atom": 0.4, "ideal_switching_field_upper_bound_MV_per_cm": null, "reference_band_gap_eV": 1.92, "reference_energy_above_the_crystal_meV_per_atom": 0.4, "reference_structure": {"space_group": "C2/m", "cell": {"a": 26.557, "b": 3.679, "c": 18.344, "beta": 133.06}, "sites": [["Ni", "2a", 0, 0, 0], ["Ni", "2c", 0, 0, 0.5], ["C", "4i", 0.0086, 0, 0.1713], ["C", "4i", 0.0388, 0, 0.2696], ["C", "4i", 0.1097, 0, 0.3464], ["C", "4i", 0.1103, 0, 0.7205], ["C", "4i", 0.1144, 0, 0.2196], ["C", "4i", 0.1484, 0, 0.3203], ["C", "4i", 0.1567, 0, 0.6514], ["C", "4i", 0.1754, 0, 0.817], ["C", "4i", 0.1786, 0, 0.8976], ["C", "4i", 0.2216, 0, 0.3925], ["C", "4i", 0.2232, 0, 0.745], ["C", "4i", 0.2338, 0, 0.8301], ["N", "4i", 0.046, 0, 0.1467], ["N", "4i", 0.1007, 0, 0.6392], ["N", "4i", 0.1776, 0, 0.9597], ["N", "4i", 0.2811, 0, 0.4481], ["H", "4i", 0.007, 0, 0.2865], ["H", "4i", 0.0469, 0, 0.8901], ["H", "4i", 0.0643, 0, 0.7082], ["H", "4i", 0.1347, 0, 0.4238], ["H", "4i", 0.1428, 0, 0.197], ["H", "4i", 0.1472, 0, 0.5839], ["H", "4i", 0.2667, 0, 0.751], ["H", "4i", 0.2851, 0, 0.9041], ["Br", "4i", 0.4173, 0, 0.9609], ["Br", "4i", 0.4666, 0, 0.5576]]}}, "structure": {"cell": {"a": 26.515, "b": 26.854, "c": 3.687}, "sites": [["Ni", "8a", 0, 0, 0], ["C", "16b", 0.0036, 0.1104, 0.0337], ["C", "16b", 0.0129, 0.3411, 0.6014], ["C", "16b", 0.0239, 0.1972, 0.1347], ["C", "16b", 0.0645, 0.332, 0.6448], ["C", "16b", 0.0777, 0.4192, 0.545], ["C", "16b", 0.0969, 0.3721, 0.6115], ["N", "16b", 0.0281, 0.428, 0.5119], ["N", "16b", 0.055, 0.2271, 0.1656], ["H", "16b", 0.0432, 0.102, 0.999], ["H", "16b", 0.0782, 0.2948, 0.7021], ["H", "16b", 0.1023, 0.4512, 0.5197], ["H", "16b", 0.1129, 0.1167, 0.3921], ["Br", "16b", 0.0627, 0.0232, 0.5086]], "relaxed_in": "r²SCAN+rVV10", "starting_structure": "a measured one from the Crystallography Open Database"}, "ground_state": {"method": "r²SCAN+rVV10", "program": "dft", "energy_above_hull_meV_per_atom": 276, "magnetic_order": "ferromagnetic", "kind_of_order_is_decided_in_this_method": false}, "notes_on_the_results": {"notes": ["The polarisation is under 0.3 μC/cm², which the calculation doesn't resolve, and is given as 0. The polarisation is the change from the reference, a non-polar structure halfway to the reversed crystal, on the one branch that the Berry phase follows over 9 points of a path from there to the crystal, which are interpolated and not relaxed. It is the charge that this route carries, and one that moves other atoms, or turns whole molecules, can give another size or the opposite sign.", "So low a barrier is near the least that the calculation resolves, and heat or zero-point motion may leave the real crystal non-polar.", "No switching field is given, since the polarisation is under 1 μC/cm².", "The path has a gap at every point that was calculated.", "Another reference, in space group C2/m, lies 145 meV per atom above the crystal. It gives no polarisation, since it came out with no gap, or one under 0.15 eV, which in a magnet may be a failing of the calculation.", "Another reference, in space group C2/m, lies 180 meV per atom above the crystal. It gives no polarisation, since it came out with no gap, or one under 0.15 eV, which in a magnet may be a failing of the calculation.", "The search went on to far references, which take a large shear, or a shift of over 1.2 Å for some atom or 0.56 Å as a root mean square, but any that DFT was given couldn't be relaxed, or changed too far as it relaxed.", "The remaining notes are on the crystal's structure and ground state.", "The crystal's relaxation began in space group Cc with 54 atoms in the primitive cell, and ended within 0.03 Å of the higher symmetry of space group Fdd2.", "The magnetic order is undecided, since the lowest states are too close to rank with confidence."]}, "run_times": {"this_property": ["r²SCAN+rVV10 relaxation, 12 runs (54 atoms, spin-polarised): from 65 s (24 k-points, 9 steps) to 11 min (160 k-points, 11 steps) on 16 vCPUs, summing to 39 min.", "r²SCAN+rVV10 single point with band energies, 2 runs (54 atoms, 80 k-points, spin-polarised): 34 s (bands at 20 k-points) and 70 s (bands at 35 k-points) on 16 vCPUs.", "r²SCAN+rVV10 single point with Berry-phase polarisation, 9 runs (54 atoms, 7×7×7 k-mesh, spin-polarised): 2.5 to 6.3 min each on 16 vCPUs (Intel Xeon), summing to 36 min.", "r²SCAN+rVV10 relaxation, unconverged (54 atoms, 20 k-points, spin-polarised, 30 steps): 9.7 min on 16 vCPUs (Intel Xeon).", "Together these used 23 vCPU-hours."]}}